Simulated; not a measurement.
{"formula": "CuRh(SO4)2", "space_group": "C2/m", "property": "magnetic moments under pressure", "method": {"name": "r²SCAN, from cells of slightly less and more volume with the shape and atoms relaxed, at 0 K", "program": "dft", "known_error": "In our tests of r²SCAN on three strongly magnetic metals, the net moment's fall with pressure was within 12% of the measured one in two of them, but three times too small in YFe₂, and in 29 crystals whose d ln m/d ln V was 1 or more, another meta-GGA found no magnetic order in half, and typically differed by a factor of two in the rest."}, "notes": ["The remaining notes are on the crystal's structure and ground state.", "r²SCAN binds monovalent Cu in oxides too weakly against divalent Cu and the metal, by about 0.1 eV for each Cu atom in our test against measurement. So it makes Cu₂O unstable against CuO and Cu, though the real one is stable.", "Without a U, r²SCAN can turn an insulating oxide or halide with moments into a metal.", "r²SCAN can give a metal moments that are too large, or that the real one lacks, and can choose the wrong order."], "values": {"log_moment_slope_with_log_volume": -3.05, "hydrostatic_bulk_modulus_GPa": 51.0}, "structure": {"cell": {"a": 7.917, "b": 5.244, "c": 6.67, "beta": 92.64}, "sites": [["Cu", "2a", 0, 0, 0], ["Rh", "2c", 0, 0, 0.5], ["S", "4i", 0.3461, 0, 0.2664], ["O", "4i", 0.241, 0, 0.0817], ["O", "4i", 0.2524, 0, 0.4526], ["O", "8j", 0.0417, 0.268, 0.7323]], "relaxed_in": "r²SCAN", "starting_structure": "a calculated one, made by putting other elements into a structure from the Materials Project or the Crystallography Open Database and relaxing it with the learned potential PET-OMat"}, "ground_state": {"method": "r²SCAN", "program": "dft", "energy_above_hull_meV_per_atom": 40, "magnetic_order": "ferrimagnetic", "kind_of_order_is_decided_in_this_method": false}, "notes_on_the_results": {"notes": ["With 2% less and more volume (steps of 0.02 in ln V), and the shape and atoms relaxed, in the same magnetic order, the pressure changes by +1.15 and −0.89 GPa, which is a bulk modulus of 51.0 GPa. Each 1% of volume changes a by 0.34%, b by 0.01% and c by 0.68%, and the angles too.", "The integral of the spin density's size, which is 0.07 μB per atom, changes by +4.77% when squeezed and by −7.42% when stretched, so d ln m/d ln V is −3.05."]}, "run_times": {"this_property": ["r²SCAN relaxation in a fixed cell, 7 runs (12 atoms, 726 k-points, spin-polarised): from 53 s (4 steps) to 80 s (6 steps) on 16 vCPUs (AMD EPYC), summing to 7.5 min."]}}